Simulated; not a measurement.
{"material": "amorphous Sn₄₄Al₃₅In₂₁ oxide", "nominal_atomic_percent": {"Al": 12.87, "In": 7.72, "O": 63.24, "Sn": 16.18}, "how_its_cells_were_made": "The learned potential PET-MAD-S 1.6 cooled 6 melts of about 99 atoms (starting temperature 3500 to 4100 K) at 76 to 91 K/ps, with its pressure corrected to DFT's, to 45% of their starting temperature, and then to 300 K in a few ps. VASP, in r²SCAN+rVV10 without spin, then relaxed each glass's atoms and volume at 0 K. Springs kept the hot anions from pairing. So fast a quench leaves more disorder than a real glass has, and the composition may really crystallise or unmix.", "cell": "Number 4 of 6. One cell's values scatter about the glass's.", "atoms_in_the_cell": {"Al": 12, "In": 8, "O": 62, "Sn": 16}, "structure": {"method": "A learned potential's quench, last relaxed in r²SCAN+rVV10 by our DFT code.", "cubic_cell_side_angstrom": 10.703, "positions_angstrom": {"Al": [[5.84, 7.4, 0.65], [1.29, 0.46, 2.29], [1.49, 2.39, 0.21], [7.96, 8.98, 10.09], [5.63, 3.55, 7.52], [7.18, 3.89, 1.67], [5.05, 3.4, 3.15], [4.49, 9.04, 5.79], [9.96, 5.55, 7.79], [6.52, 9.0, 7.7], [10.65, 3.44, 5.3], [3.8, 0.43, 3.36]], "In": [[4.03, 6.82, 3.4], [1.94, 3.94, 8.02], [2.19, 6.48, 10.39], [1.34, 6.13, 5.66], [9.46, 1.45, 0.72], [6.93, 1.59, 9.66], [10.07, 5.14, 0.3], [8.45, 7.03, 2.44]], "O": [[4.75, 1.83, 3.9], [8.19, 8.88, 3.58], [2.8, 7.05, 1.61], [0.76, 5.44, 1.87], [4.56, 7.29, 5.35], [0.84, 9.39, 2.12], [3.78, 5.89, 9.25], [1.99, 2.24, 9.26], [10.25, 7.41, 0.97], [1.53, 8.46, 9.97], [0.79, 5.4, 9.15], [9.06, 3.4, 4.63], [6.02, 5.76, 10.66], [10.3, 9.82, 5.17], [6.33, 3.29, 5.89], [10.62, 3.16, 0.33], [7.69, 2.47, 0.78], [5.39, 3.56, 1.36], [2.66, 1.8, 6.7], [5.99, 10.55, 1.41], [5.73, 7.56, 2.46], [7.77, 6.55, 4.62], [0.8, 0.61, 0.43], [4.66, 8.39, 10.58], [6.51, 3.7, 9.13], [10.31, 6.9, 6.6], [2.13, 0.41, 3.94], [8.19, 8.99, 6.81], [5.88, 10.07, 6.25], [7.28, 0.67, 3.93], [2.93, 5.02, 6.49], [1.14, 4.3, 4.37], [2.13, 7.29, 4.17], [3.31, 10.32, 9.11], [8.85, 10.12, 0.64], [3.8, 4.64, 3.33], [8.38, 5.15, 1.57], [2.2, 7.3, 7.42], [8.29, 5.12, 7.08], [9.03, 5.7, 9.34], [7.01, 10.17, 9.03], [7.49, 7.95, 0.74], [9.58, 9.03, 9.2], [6.66, 4.08, 3.4], [2.89, 9.71, 6.31], [8.35, 1.0, 6.32], [3.2, 0.06, 1.74], [0.1, 1.72, 5.45], [4.07, 3.48, 8.47], [1.92, 2.25, 1.99], [5.73, 5.37, 7.35], [0.17, 4.27, 6.86], [7.1, 7.72, 8.87], [10.16, 7.09, 3.79], [10.23, 1.05, 2.74], [2.73, 4.15, 0.45], [0.6, 10.42, 7.59], [4.85, 1.39, 10.13], [4.67, 9.72, 4.02], [5.58, 1.68, 7.54], [4.85, 8.35, 7.55], [8.97, 1.35, 9.13]], "Sn": [[0.98, 7.43, 2.53], [9.16, 8.02, 5.31], [4.38, 10.27, 0.24], [9.22, 10.53, 7.83], [3.67, 1.45, 8.39], [6.39, 1.22, 5.69], [2.01, 4.12, 2.56], [2.06, 9.1, 8.14], [9.28, 0.73, 4.44], [4.6, 4.28, 10.34], [1.5, 0.38, 5.82], [10.68, 9.32, 0.25], [6.46, 9.56, 2.99], [7.66, 4.66, 5.18], [7.15, 5.73, 8.8], [4.08, 6.5, 7.26]]}}, "density": {"method": "The volume that VASP's r²SCAN+rVV10 gave after the learned potential's quench.", "known_error": "It was 4% from the measured density (root mean square) in 45 oxide glasses and dense films.", "g_per_cm3": 5.6}, "thermal_conductivity": {"method": "Calculated by the harmonic theory of Allen and Feldman, in r²SCAN+rVV10 without spin, by our plane-wave PAW DFT code. That relaxed the cell's atoms again at its volume, to 0.003 eV/Å, and found its force constants by perturbation theory, at 500 eV and Γ. They were interpolated to 4×4×4 wavevectors, with the long-ranged forces of the Born charges. A mode's diffusivity sums its couplings to the others by the heat flux, and we gave that sum's delta function a Gaussian's standard deviation of 1.3 meV, which is four spacings of the lower half of the modes. The modes have Bose–Einstein statistics, and the structure is frozen at every temperature. Anharmonicity, the long free paths of sound waves, any electrons' heat and a film's interfaces are left out.", "known_error": "It usually reads low, and it failed its check on films. For about 55 bulk oxide glasses at room temperature, it gave a median 0.8 of the measured value, and 0.65 to 1.1 for eight in ten. About a quarter of those were measured as diffusivities, which we multiplied by our own heat capacities. For 19 oxide and nitride films the median was 0.8 too, but that range was 0.5 to 1.6, and it predicted the changes between one laboratory's films no better than assuming none. In–Zn and In–Ga–Zn oxides read 0.45 to 0.75, and no oxide of Hf or Zr could be checked. Other temperatures are nearly unchecked, and the cold values can be much lower still, as Si₃N₄'s was at 100 K.", "at_300_k_w_per_m_k": 0.768, "along_x_y_and_z_at_300_k_w_per_m_k": [0.795, 0.735, 0.773], "by_temperature_w_per_m_k": {"100 K": 0.39, "150 K": 0.534, "200 K": 0.638, "250 K": 0.714, "300 K": 0.768, "400 K": 0.836, "500 K": 0.874, "600 K": 0.897}}, "dielectric_response": {"method": "Perturbation theory in r²SCAN+rVV10 by our DFT code, on a shifted 2×2×2 mesh, with the ions' part from the harmonic modes at Γ. One soft mode can dominate that part in a cell.", "known_error": "These weren't themselves checked against measurements. In 356 oxide cells both constants were a median 2% above those of a method in VASP, whose static constant erred by about 25% against measured oxides. That one was 1.6 to 1.8 times too high for five of nine films with much La or Zr, and only 0.4 to 0.6 of the four highest measured constants, those of Nb₂O₅, SrTa₂O₆, LaLuO₃ and a bismuth borate.", "electronic_dielectric_constant": 3.75, "static_dielectric_constant": 17.0, "mean_born_charges_e": {"Al": 2.88, "In": 3.28, "O": -2.0, "Sn": 3.97}}, "run_times": ["r²SCAN+rVV10 relaxation, perturbation theory with a field and Allen–Feldman sums in our DFT code (98 atoms): 572 s on 16 vCPUs (AMD EPYC)."]}